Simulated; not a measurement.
{"formula": "PaNp4S10", "space_group": "I4/m", "property": "magnetic ground state among collinear orders", "method": {"name": "r²SCAN", "program": "dft", "known_error": "On compounds of Ce, Yb and the actinides in our tests, it told rightly whether a magnet has a net moment or is an antiferromagnet in 29 of 41, and gave moments to 30 of 43 that have no magnetic order."}, "notes": ["The moments are spins alone, and a site's is that within a sphere whose radius is about 0.4 of its atom's shortest bond.", "A label such as S1 counts that element's sites, in the structure's order.", "The values with spin–orbit coupling rest on a further run, with no atom moved and the spins started along c. All the others leave it out. A small change in an actinide's spin doesn't show that the coupling matters little.", "Few compounds of Pa have been made, so a missing competing phase is likelier than usual.", "A partly filled 5f shell has several states in r²SCAN, and a calculation can end in one that is up to 0.1 eV per atom above the lowest, with another gap and another ranking of the magnetic orders.", "The moments on neptunium are the spins alone, without the orbital moment, which opposes the spin and is usually as large or larger. The real moments on neptunium, and their order, may be quite different, or they may vanish.", "r²SCAN can give a metal moments that are too large, or that the real one lacks, and can choose the wrong order."], "caution": "Some of these results are doubtful; see the notes after them.", "values": {"magnetic_order": "antiferromagnetic", "kind_of_order_is_decided_in_this_method": false, "net_moment_μB_per_formula_unit": 0.0, "site_moments_μB": {"Np": [3.32, -3.32, 3.0, -3.0], "S1": [0.09, -0.09], "S2": [0.04, -0.04, 0.0]}, "with_spin_orbit": {"sizes_of_spin_moments_μB": {"Np": {"from": 2.84, "to": 3.16}}}, "without_it_on_the_same_k_points": {"sizes_of_spin_moments_μB": {"Np": {"from": 3.0, "to": 3.32}}}, "list_of_orders": [{"order": "parallel spins", "energy_meV_per_magnetic_atom": 0}, {"order": "the ground state's order (spins opposed in 1/7 of the Np–Np pairs at 4.59 Å and half at 4.62 Å)", "energy_meV_per_magnetic_atom": 5.5}, {"order": "spins opposed in 3/7 of the Np–Np pairs at 4.59 Å and half at 4.62 Å", "energy_meV_per_magnetic_atom": 8.5}, {"order": "spins opposed in 2/7 of the Np–Np pairs at 4.59 Å and half at 4.62 Å", "energy_meV_per_magnetic_atom": 9.8}]}, "structure": {"cell": {"a": 10.299, "c": 6.509}, "sites": [["Pa", "2a", 0, 0, 0], ["Np", "8h", 0.1995, 0.401, 0], ["S", "4d", 0, 0.5, 0.25], ["S", "16i", 0.1001, 0.1965, 0.2465]], "relaxed_in": "r²SCAN", "starting_structure": "a calculated one from the Alexandria database"}, "ground_state": {"method": "r²SCAN", "program": "dft", "energy_above_hull_meV_per_atom": 10}, "notes_on_the_results": {"notes": ["By their coarse meshes of k-points, the list's energies can be several meV off.", "The magnetic order is undecided, since the lowest states are too close to rank with confidence. One of them has a net moment of 13.0 μB per formula unit, and the values are for another. Spins are opposed in 2/9 of the Np–Np pairs at 4.60 Å and in 2/5 at 6.52 Å.", "This is the lowest state found from ten collinear starts. The list's distances and energies, per Np, are from rougher runs with fewer k-points, on the structure relaxed from parallel spins. With the two compared states relaxed and with the full k-points, this state lies 1.5 meV per Np below parallel spins. The list leaves out further states, from +10.6 up.", "In its magnetic order, a distortion strains the crystal by up to 0.5% and shifts atoms by up to 0.04 Å, which is averaged out in the structure that is given. Before that averaging, half of Np has 8 S (2 at 2.82, 2 at 2.84 and 4 at 2.86 Å) and half has 8 S (4 at 2.81 and 4 at 2.82 Å).", "The ground state's Fermi level lies about 0.2 eV above a gap of about 0.3 eV, with 2 electrons between them for every 30 atoms. r²SCAN puts the filled 5f levels of protactinium and neptunium too high and the empty ones too low, which can close a gap."]}}